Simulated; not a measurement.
{"formula": "Mg2CuZn", "space_group": "Cmcm", "property": "plasma frequency and Fermi velocity", "method": {"name": "r²SCAN", "program": "The DFT code and BoltzTraP2 26.3.1", "known_error": "In our tests on 28 metals, its plasma frequencies missed the measured ones by 13% in the median and were mostly too high, most of all in the magnets Fe and FeSn, at 1.7 and 2.6 times the measured."}, "notes": ["BoltzTraP2 interpolated the bands from 678 irreducible k-points. The sums over the Fermi surface are at 300 K, without spin–orbit coupling. The plasma frequency is Drude's, unscreened. All electrons are taken to have one mean free path λ, which isn't calculated. Correlations that make electrons heavier are left out."], "structure": {"cell": {"a": 8.124, "b": 6.636, "c": 4.902}, "sites": [["Mg", "8g", 0.1844, 0.3487, 0.25], ["Cu", "4c", 0, 0.6758, 0.25], ["Zn", "4a", 0, 0, 0]], "relaxed_in": "r²SCAN", "starting_structure": "a calculated one from the Alexandria database"}, "values": {"plasma_frequency_eV": 6.08, "rms_fermi_velocity_1e5_m_per_s": 10.1, "resistivity_times_mean_free_path_1e-16_ohm_m2": 14.4, "lowest_plasma_frequency_eV": 5.08, "highest_plasma_frequency_eV": 6.84, "resistivity_times_mean_free_path_along_best_axis_1e-16_ohm_m2": 12.1, "resistivity_times_mean_free_path_along_worst_axis_1e-16_ohm_m2": 19.4}, "ground_state": {"method": "r²SCAN", "program": "dft", "energy_above_hull_meV_per_atom": 23, "magnetic_order": "none"}, "notes_on_the_results": {"notes": ["The plasma frequency is 6.84 eV along b, 6.19 along c and 5.08 along a, with a root mean square of 6.08. On their own k-mesh, these sums have 0.23 states per eV and atom at the Fermi level.", "The resistivity times λ is 12.1 × 10⁻¹⁶ Ω m² along b, 13.4 along c and 19.4 along a, with a harmonic mean of 14.4."]}, "run_times": {"this_property": ["r²SCAN single point with band energies (8 atoms, 336 k-points, bands at 106 k-points): 14 s on 4 vCPUs (AMD EPYC).", "r²SCAN single point with band energies, 4 runs (8 atoms, 336 k-points): from 10 s (bands at 275 k-points) to 15 s (bands at 320 k-points) on 16 vCPUs (AMD EPYC), summing to 50 s.", "BoltzTraP2, band interpolation and Boltzmann transport, 3 runs (8 atoms, 5 bands): from 10 s (106 irreducible k-points) to 11 s (678 irreducible k-points) on 4 vCPUs (AMD EPYC), summing to 32 s.", "Together these used 16 vCPU-minutes."]}}